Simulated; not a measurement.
{"formula": "CaPtBi", "space_group": "Pnma", "property": "orbital make-up of the electronic states", "method": {"name": "r²SCAN, with Löwdin's projections of the states", "program": "our DFT code", "known_error": "In our tests on 61 crystals, our DFT code and VASP agreed within 0.05 eV on a centre and 1 point on a share nine times in ten, but another choice of orbitals often changes a share by 10 to 60% of itself, and typically moves a centre by 0.1 eV, or by 0.3 for an early metal's d and 0.7 for a metal's p."}, "notes": ["Our DFT code projects the states on free atoms' orbitals, made orthogonal by Löwdin's method, and our own script averages over energy, so counts and shares are approximate.", "A shell's centre is the mean energy of the middle 80% of its filled states, over all its element's atoms, and its marks are the means around their 10% and 90% points. Its count includes its share of the bonds, so a formally empty shell has one too.", "Energies are from the Fermi level, and states are counted down to −12 eV, or −17 for Bi 6s and Bi 6p. A shell may have gaps between its marks, so its centre is a mean and needn't be a level. Weight in a distant band can pull a mark far out, and the centre too.", "Densities of states are of both spins, and are converged to about 5%, except beside narrow peaks and in dips. Those at the Fermi level are averaged over about 0.1 eV, so beside a steep edge they take in its tail.", "The rest of the states lies in shells that aren't named, such as most elements' outer s, or in no orbital, as between the atoms. Most metals' empty p shells aren't projected on, so their neighbours' counts and shares take in part of that weight.", "The empty d shell of Ca is projected on for the shares, and not for the counts.", "The d shell of Ca is wide enough to take in part of the neighbours' states, so its weight at the Fermi level can be too high.", "These states are calculated without spin–orbit coupling, which would split Bi 6p and Pt 5d."], "values": {"filled_shells": {"Pt 5d": {"electrons_per_atom": 9.3, "centre_eV": -3.13, "lower_mark_eV": -4.4, "upper_mark_eV": -1.7}, "Bi 6s": {"electrons_per_atom": 1.8, "centre_eV": -11.5, "lower_mark_eV": -12.2, "upper_mark_eV": -6.2}, "Bi 6p": {"electrons_per_atom": 3.9, "centre_eV": -3.33, "lower_mark_eV": -5.5, "upper_mark_eV": -0.7}}, "states_at_the_fermi_level_per_eV_per_atom": 0.41, "mean_states_per_eV_per_atom_in_ranges_from_the_fermi_level": {"−1.5 to 0 eV": 0.51, "−0.3 to 0 eV": 0.4, "0 to 0.3 eV": 0.37, "0 to 1.5 eV": 0.26}, "shares_at_the_fermi_level_percent": {"Bi 6p": 40, "Ca 3d": 25, "Pt 5d": 23, "Bi 6s": 2, "the rest": 9}, "states_at_the_fermi_level_per_eV_per_atom_of_its_element": {"Ca 3d": 0.31, "Pt 5d": 0.29, "Bi 6s": 0.018, "Bi 6p": 0.49}}, "structure": {"cell": {"a": 7.46, "b": 4.725, "c": 8.162}, "sites": [["Ca", "4c", 0.0093, 0.25, 0.1974], ["Pt", "4c", 0.2958, 0.25, 0.9154], ["Bi", "4c", 0.1848, 0.25, 0.5904]], "relaxed_in": "r²SCAN", "starting_structure": "a calculated one from the Open Quantum Materials Database"}, "ground_state": {"method": "r²SCAN", "program": "our DFT code", "energy_above_hull_meV_per_atom": 0, "magnetic_order": "none"}, "notes_on_the_results": {"notes": ["Within 1.5 eV of the Fermi level the density of states, per eV and atom and averaged over about 0.1 eV, is highest (0.70) at −1.35 eV. Within 1.5 eV of the Fermi level it is lowest (0.10) at +1.25 eV."]}, "run_times": {"this_property": ["Our DFT code, r²SCAN single point with density of states, 2 runs (12 atoms, 200 k-points, 1,008-point k-mesh for the density of states): 39 to 46 s each on 16 vCPUs (AMD EPYC).", "Of these, the runs added for the analysis of the shells (methods run: r²SCAN) used 10 vCPU-minutes.", "Of these, the runs added for the analysis of the Fermi level (methods run: r²SCAN) used 12 vCPU-minutes.", "A calculation may also rest on runs that weren't added for it."]}}